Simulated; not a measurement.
{"formula": "TiWCr4", "space_group": "F-43m", "property": "orbital make-up of the electronic states", "method": {"name": "r²SCAN, with Löwdin's projections of the states", "program": "our DFT code", "known_error": "In our tests on 61 crystals, our DFT code and VASP agreed within 0.05 eV on a centre and 1 point on a share nine times in ten, but another choice of orbitals often changes a share by 10 to 60% of itself, and typically moves a centre by 0.1 eV, or by 0.3 for an early metal's d and 0.7 for a metal's p."}, "notes": ["Our DFT code projects the states on free atoms' orbitals, made orthogonal by Löwdin's method, and our own script averages over energy, so counts and shares are approximate.", "A shell's centre is the mean energy of the middle 80% of its filled states, over all its element's atoms, and its marks are the means around their 10% and 90% points. Its count includes its share of the bonds, so a formally empty shell has one too.", "Energies are from the Fermi level, and states are counted down to −17 eV. A shell may have gaps between its marks, so its centre is a mean and needn't be a level. Weight in a distant band can pull a mark far out, and the centre too.", "Densities of states are of both spins, and are converged to about 5%, except beside narrow peaks and in dips. Those at the Fermi level are averaged over about 0.1 eV, so beside a steep edge they take in its tail.", "The rest of the states lies in shells that aren't named, such as most elements' outer s, or in no orbital, as between the atoms. Most metals' empty p shells aren't projected on, so their neighbours' counts and shares take in part of that weight.", "These states are calculated without spin–orbit coupling, which would split W 5d.", "The remaining notes are on the crystal's structure and ground state.", "r²SCAN puts the magnetic metals Cr, Fe and Co too low in energy beside many of their compounds, so one that has been made can seem unstable, most of all where that element is among its competing phases."], "structure": {"cell": {"a": 6.786}, "sites": [["Ti", "4a", 0, 0, 0], ["W", "4c", 0.25, 0.25, 0.25], ["Cr", "16e", 0.6248, 0.6248, 0.6248]], "relaxed_in": "r²SCAN", "starting_structure": "a calculated one from the Alexandria database"}, "values": {"filled_shells": {"Ti 3d": {"electrons_per_atom": 2.8, "centre_eV": -2.07, "lower_mark_eV": -4.2, "upper_mark_eV": -0.7}, "W 5d": {"electrons_per_atom": 4.9, "centre_eV": -2.64, "lower_mark_eV": -4.3, "upper_mark_eV": -1.2}, "Cr 3d": {"electrons_per_atom": 5.2, "centre_eV": -2.3, "lower_mark_eV": -4.2, "upper_mark_eV": -0.9}}, "states_at_the_fermi_level_per_eV_per_atom": 0.88, "mean_states_per_eV_per_atom_in_ranges_from_the_fermi_level": {"−1.5 to 0 eV": 0.81, "−0.3 to 0 eV": 0.68, "0 to 0.3 eV": 1.31, "0 to 1.5 eV": 1.33}, "shares_at_the_fermi_level_percent": {"Cr 3d": 66, "Ti 3d": 16, "W 5d": 12, "the rest": 6}, "states_at_the_fermi_level_per_eV_per_atom_of_its_element": {"Ti 3d": 0.82, "W 5d": 0.61, "Cr 3d": 0.88}}, "ground_state": {"method": "r²SCAN", "program": "our DFT code", "energy_above_hull_meV_per_atom": 162, "magnetic_order": "none"}, "notes_on_the_results": {"notes": ["Within 1.5 eV of the Fermi level the density of states, per eV and atom and averaged over about 0.1 eV, is highest (2.03) at +0.30 eV. It stays above half of that from +0.12 to +0.72 eV. Within 1.5 eV of the Fermi level it is lowest (0.23) at −0.90 eV."]}, "run_times": {"this_property": ["Our DFT code, r²SCAN single point with density of states (6 atoms, 9×9×9 k-mesh, 17×17×17 k-mesh for the density of states): 24 s on 4 vCPUs (AMD EPYC)."]}}